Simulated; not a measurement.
{"formula": "Sr2Mn2SnO8", "space_group": "C2/m", "property": "refractive index and optical absorption", "method": {"name": "r²SCAN+U by independent particles, moved to HSE06's gap, without excitons, local fields, phonons or spin–orbit coupling", "program": "dft", "known_error": "We have no test on magnets, and in our tests on 54 other crystals with direct gaps over 1.2 eV, it missed the refractive index measured below the gap by 3% on average."}, "notes": ["In a magnet one shift for all transitions is crude, and those within an ion's own shell, which colour many such crystals, are missing.", "The onsets share the error of HSE06's gap. In our tests on 44 magnetic insulators of 3d metals, HSE06 missed the measured gap, mostly an edge of absorption, by 0.7 eV on average, and was usually too wide.", "The remaining notes are on the crystal's structure and ground state.", "In our tests on oxides, the gap in r²SCAN with a U missed measured ones by 0.5 eV on average, and was about as often too wide as too narrow.", "r²SCAN+U can choose the wrong magnetic order, or give one to a crystal that really has none."], "values": {"refractive_index_at_long_wavelengths": 2.06, "electronic_permittivity": 4.26, "refractive_index_at_589_nm": 2.14, "refractive_index_at_589_nm_by_polarisation": {"at 4° from a": 2.04, "nearly perpendicular to the ab plane": 2.17, "along b": 2.22}, "birefringence_at_long_wavelengths": 0.145, "birefringence_at_589_nm": 0.177, "abbe_number": 17, "onset_of_direct_absorption_at_1_per_μm_eV": 3.7, "onset_above_band_gap_eV": 0.36, "onset_of_direct_absorption_at_10_per_μm_eV": 4.11, "direct_absorption_at_589_nm_per_μm": 0, "efficiency_of_an_ideal_solar_cell_0.5_μm_thick_by_direct_absorption_percent": 0.9}, "structure": {"cell": {"a": 11.716, "b": 5.927, "c": 5.321, "beta": 109.77}, "sites": [["Sr", "4i", 0.2775, 0, 0.3213], ["Mn", "4g", 0, 0.2605, 0], ["Sn", "2c", 0, 0, 0.5], ["O", "4i", 0.0936, 0, 0.9122], ["O", "4i", 0.405, 0, 0.0445], ["O", "8j", 0.0973, 0.2323, 0.368]], "relaxed_in": "r²SCAN+U (U = 1.7 eV on Mn)", "starting_structure": "a calculated one from the Open Quantum Materials Database"}, "ground_state": {"method": "r²SCAN+U", "program": "dft", "energy_above_hull_meV_per_atom": 53, "magnetic_order": "antiferromagnetic"}, "notes_on_the_results": {"notes": ["Every transition is moved up by 1.15 eV, which makes the least direct gap 3.40 eV, as in HSE06. The band gap in HSE06 is 3.33 eV, and without phonons nothing is absorbed between the two.", "The transition across r²SCAN+U's least direct gap is forbidden or nearly so: its Kane energy 2|p|²/m is under 0.01 eV. The first transition at that point whose mean Kane energy is 1 eV or more lies 1.40 eV higher.", "Direct absorption that is under 1 per μm, but can still matter in a thick piece, begins at the least direct gap of 3.40 eV.", "Some polarisation reaches 1 per μm at 3.48 eV, and at 3.73 eV all of them do, a spread of 0.25 eV. The first polarisation lies along b and the last along b, 0° apart. In between, the strongest absorption falls back to 1.1 per μm, at 3.55 eV.", "Up to 10 eV, the mean ε₂, smoothed, has peaks of 5.3 at 5.2 eV, 5.2 at 5.8 eV and 3.5 at 7.5 eV."]}, "run_times": {"this_property": ["HSE06 single point with band energies (26 atoms, 24 k-points, bands at 8 k-points, spin-polarised): 65 s on 16 vCPUs (AMD EPYC).", "r²SCAN+U single point with independent-particle optics, 2 runs (26 atoms, 120 k-points, spin-polarised): 49 s (1 k-point for the optics, 77 empty bands) and 22 min (116 empty bands) on 16 vCPUs (AMD EPYC).", "Together these used 6.3 vCPU-hours."]}}